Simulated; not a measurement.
{"formula": "BaLaCuSe2S", "space_group": "Cmcm", "property": "lattice thermal conductivity", "of": {"temperature_K": 300}, "method": {"name": "the phonons' Boltzmann equation with three-phonon, four-phonon and isotope scattering, and wave-like tunnelling between branches, on forces from r²SCAN+rVV10", "program": "The DFT code, phono3py 4.13 and FourPhonon 1.3, with our own scripts for the force constants", "known_error": "In our tests near 300 K, some in PBEsol, crystals that were too anharmonic for this method or had imaginary modes came out at 0.3 to 4 times the measured value."}, "notes": ["Se and S are ordered here on sites with like surroundings, over which a real sample may mix them at random. The conductivity is the ordered model's. Scattering by disorder is left out, so the disordered alloy's may be several times lower, above all where it mixes unlike masses.", "Wavevectors q are in the reciprocal axes of the conventional cell. After ≡ comes the shortest equivalent one.", "The remaining notes are on the crystal's structure and ground state.", "r²SCAN+rVV10 puts Cu's and Ag's filled d levels too high, so such a compound's gap is typically 0.6 to 1.1 eV too narrow, and can close."], "caution": "Some of these results are doubtful; see the notes after them.", "structure": {"cell": {"a": 4.225, "b": 13.765, "c": 10.831}, "sites": [["Ba", "4c", 0, 0.2652, 0.25], ["La", "4a", 0, 0, 0], ["Cu", "4c", 0, 0.5321, 0.25], ["Se", "8f", 0, 0.3573, 0.5712], ["S", "4c", 0, 0.9379, 0.25]], "relaxed_in": "r²SCAN+rVV10", "starting_structure": "a calculated one from the Open Quantum Materials Database"}, "values": {"conductivity_W_per_m_K": null}, "ground_state": {"method": "r²SCAN+rVV10", "program": "dft", "energy_above_hull_meV_per_atom": 2, "magnetic_order": "none"}, "notes_on_the_results": {"notes": ["The conductivity isn't settled, since at 300 K the calculated widths of its phonons are on average 10.4% of their frequencies, and we trust this perturbation theory only up to 8%. Without four-phonon scattering, whose calculated rates are unsure once they are so high, the mean width would be 5.2%. The fitted force constants give no imaginary phonon.", "The solution itself came to 0.99 W/(m K), as a mean over directions. That and the figures below may be far off, and count as no values. In our tests, crystals that were too anharmonic mostly came out at 0.4 to 0.9 times their measured conductivities, but CuI at 4 times. The force constants were fitted to the forces in 118 randomly displaced supercells, with Born charges found by perturbation theory with r²SCAN.", "By direction, the solution came to 1.14 W/(m K) along a, 0.67 along b and 1.16 along c.", "The heat capacity is 1.52 MJ/(m³ K). In displacements as large as classical thermal motion's, the cubic forces are 20% of the harmonic ones. The strongest bonds set that figure, which says little of a loosely held atom. Over all the modes, most of which carry little heat, the phonons' widths are on average 10.4% of their frequencies, and would be 5.2% without four-phonon scattering. Four-phonon collisions make 21% of the scattering of those that carry the heat.", "Half of the heat is carried by phonons below 38 cm⁻¹, and nine tenths below 269, in a spectrum that reaches 307 and whose widest gap runs from 237 to 264. Half is carried by free paths of over 8.1 nm, in modes that hold 1.6% of the heat capacity. Half is carried by phonons that are faster than 1.8 km/s, and half by those that live longer than 5.0 ps. These medians follow whichever modes still carry the heat, so more scattering can raise them.", "By frequency, in steps of 50 cm⁻¹ from zero, the shares of the heat are 60, 17, 9, 3, 0 and 11%. By branch, counted from the lowest at each wavevector, the first 6 carry 24, 18, 19, 1, 1 and 1%, and the other 30 together 36%.", "These are the 8 modes with the largest shares of the heat on this mesh of 750 wavevectors, each with its number of equivalent wavevectors, its frequency, speed and lifetime, and their joint share: branch 3 at q = (0, 1/5, 0), ×2, 17 cm⁻¹, 3.5 km/s, 55 ps, 4.4%; branch 3 at q = (0, 0, 1/5), ×2, 25 cm⁻¹, 3.6 km/s, 34 ps, 4.0%; branch 3 at q = (0, 1/5, 1/5), ×4, 29 cm⁻¹, 3.0 km/s, 20 ps, 2.7%; branch 2 at q = (0, 0, 1/5), ×2, 15 cm⁻¹, 2.3 km/s, 44 ps, 2.2%; branch 1 at q = (1/15, 0, 0), ×2, 12 cm⁻¹, 2.4 km/s, 49 ps, 2.0%; branch 1 at q = (0, 0, 1/5), ×2, 12 cm⁻¹, 2.0 km/s, 52 ps, 1.9%; branch 2 at q = (1/15, 1/5, 0), ×4, 16 cm⁻¹, 2.2 km/s, 31 ps, 1.8%; branch 3 at q = (0, 2/5, 0), ×2, 34 cm⁻¹, 3.3 km/s, 28 ps, 1.6%. The modes nearest Γ also stand for the longer waves that the mesh misses, so their shares, and those of the lowest frequencies, depend on the mesh. The four-phonon rates are sampled at random, so the lifetime and share of a mode that is scattered mostly that way can be far off.", "It would be 37% higher without four-phonon scattering, 2% higher with one isotope of each element, and the same by relaxation times, which treat every collision as resisting the flow. Tunnelling between modes gives 16% of it, or 0.16 W/(m K), which is left out of the shares of the heat above. Our own correction for the longest sound waves, which phono3py's mesh samples poorly, gives 10% of the conductivity. In grains of 100 nm, whose walls scatter every phonon, it is 0.83 W/(m K), or 84% as much. That includes 0.16 W/(m K) of tunnelling, which was calculated again with the walls' scattering added to the modes' widths. Of the heat in those grains, tunnelling aside, half is carried below 49 cm⁻¹ and nine tenths below 275, and the lowest three branches carry 52%. With tunnelling, the conductivity within such a grain is 1.03 W/(m K) along a, 0.50 along b and 0.95 along c. Tunnelling isn't calculated again for the mean values without four-phonon scattering and with one isotope of each element, but is held at 0.16 W/(m K).", "By the fitted force constants, the lowest optical mode at Γ is 55 cm⁻¹, moving the atoms mostly along a, with 95% of its kinetic energy on Cu; and the lowest mode of the waves that double the cell, at the zone-boundary point q = (1, 0, 0) ≡ (0, 1, 0), is 14 cm⁻¹, with 43% of its kinetic energy on Ba, 30% on Se and 25% on La. Under 40 cm⁻¹ the fit can be off by tens of cm⁻¹, and can hide a weak instability. A mode can be low because its atoms are heavy, so these shares needn't show which atom is held most loosely.", "At 300 K its phonons are strongly damped. Heat then also shifts their frequencies, which is left out, and can change the value by a third or more.", "A separate calculation of its harmonic spectrum, by frozen waves, found no imaginary mode at its own wavevectors."]}, "run_times": {"this_property": ["Drawing of randomly displaced supercells: 1 s on 4 vCPUs (AMD EPYC).", "r²SCAN+rVV10 single point, 122 runs: from 9 s (36 atoms, 2×2×2 k-mesh) to 71 s (60 atoms, 24 k-points) on 16 vCPUs (AMD EPYC), summing to 42 min.", "r²SCAN DFPT permittivity and Born charges with their ground state (12 atoms, 81 k-points, further k-points of its own for the field's response): 47 s on 16 vCPUs (AMD EPYC).", "phono3py and FourPhonon, phonon Boltzmann transport with three-phonon scattering and randomly sampled four-phonon processes, after a fit of force constants to given forces (12 atoms, 750 three-phonon q-points): 3.4 min on 16 vCPUs (AMD EPYC).", "Together these used 12 vCPU-hours."]}}